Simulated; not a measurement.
{"formula": "KN3", "space_group": "I4/mcm", "property": "lattice thermal conductivity", "of": {"temperature_K": 300}, "method": {"name": "the phonons' Boltzmann equation with three-phonon, four-phonon and isotope scattering, and wave-like tunnelling between branches, on forces from r²SCAN", "program": "The DFT code, phono3py 4.13 and FourPhonon 1.3, with our own scripts for the force constants", "known_error": "In our tests near 300 K, some in PBEsol, crystals that were too anharmonic for this method or had imaginary modes came out at 0.3 to 4 times the measured value."}, "notes": ["An element's sites are numbered in the order in which the structure lists them.", "Wavevectors q are in the reciprocal axes of the conventional cell.", "The remaining notes are on the crystal's structure and ground state.", "r²SCAN makes azides too stable beside N₂. So an azide can seem stable though the real one would release energy by giving off N₂.", "The gap in r²SCAN is typically 20 to 30% too narrow, by our tests."], "caution": "Some of these results are doubtful; see the notes after them.", "values": {"conductivity_W_per_m_K": null}, "structure": {"cell": {"a": 6.101, "c": 7.018}, "sites": [["K", "4a", 0, 0, 0.25], ["N", "4d", 0, 0.5, 0], ["N", "8h", 0.1363, 0.6363, 0]], "relaxed_in": "r²SCAN", "starting_structure": "a measured one from the Crystallography Open Database"}, "ground_state": {"method": "r²SCAN", "program": "dft", "energy_above_hull_meV_per_atom": 0, "magnetic_order": "none"}, "notes_on_the_results": {"notes": ["The conductivity isn't settled, since the calculation gives its phonons a mean width of 19.9% of their frequencies, counting none as over 100%, which is too wide for the method, whose limit is 8%. That width may be the method's error, since the crystal has stiff bonds, with phonons up to 2161 cm⁻¹, and where such bonds swing, as in a molecular ion, this method can overstate four-phonon scattering. Without four-phonon scattering, whose calculated rates are unsure once they are so high, the mean width would be 3.9%. The fitted force constants give no imaginary phonon.", "The solution itself came to 1.22 W/(m K), as a mean over directions. That and the figures below may be far off, and count as no values. In our tests, crystals that were too anharmonic mostly came out at 0.4 to 0.9 times their measured conductivities, but CuI at 4 times. The force constants were fitted to the forces in 90 randomly displaced supercells, with Born charges found by perturbation theory with r²SCAN.", "By direction, the solution came to 1.41 W/(m K) in the plane of a and b, and 0.82 along c.", "The heat capacity is 1.83 MJ/(m³ K). In displacements as large as classical thermal motion's, the cubic forces are 19% of the harmonic ones. The strongest bonds set that figure, which says little of a loosely held atom. Over all the modes, most of which carry little heat, the phonons' widths are on average 19.9% of their frequencies, and would be 3.9% without four-phonon scattering. Four-phonon collisions make 34% of the scattering of those that carry the heat.", "Half of the heat is carried by phonons below 59 cm⁻¹, and nine tenths below 119, in a spectrum that reaches 2161 and whose widest gap runs from 1371 to 2102. Half is carried by free paths of over 5.7 nm, in modes that hold 1.4% of the heat capacity. Half is carried by phonons that are faster than 2.6 km/s, and half by those that live longer than 2.0 ps. These medians follow whichever modes still carry the heat, so more scattering can raise them.", "By frequency, in steps of 20 cm⁻¹ from zero, the shares of the heat are 6, 26, 19, 18, 14, 8 and 5%, with 4% above 140. By branch, counted from the lowest at each wavevector, the first 6 carry 16, 31, 32, 5, 4 and 2%, and the other 18 together 10%.", "These are the 8 modes with the largest shares of the heat on this mesh of 1,458 wavevectors, each with its number of equivalent wavevectors, its frequency, speed and lifetime, and their joint share: branch 3 at q = (1/9, 0, 0), ×4, 30 cm⁻¹, 4.9 km/s, 9.2 ps, 4.4%; branch 3 at q = (0, 0, 1/9), ×2, 22 cm⁻¹, 4.0 km/s, 27 ps, 3.6%; branch 2 at q = (1/9, 0, 0), ×4, 18 cm⁻¹, 3.0 km/s, 20 ps, 3.5%; branch 1 at q = (1/9, 0, 1/9), ×8, 21 cm⁻¹, 2.5 km/s, 14 ps, 2.9%; branch 3 at q = (1/9, 0, 1/9), ×8, 36 cm⁻¹, 4.5 km/s, 3.6 ps, 2.3%; branch 3 at q = (1/9, 1/9, 0), ×4, 44 cm⁻¹, 5.0 km/s, 5.0 ps, 2.0%; branch 3 at q = (2/9, 1/9, 1/9), ×16, 69 cm⁻¹, 4.5 km/s, 2.1 ps, 2.0%; branch 3 at q = (1/9, 1/9, 1/9), ×8, 48 cm⁻¹, 4.7 km/s, 2.9 ps, 1.8%. The modes nearest Γ also stand for the longer waves that the mesh misses, so their shares, and those of the lowest frequencies, depend on the mesh. The four-phonon rates are sampled at random, so the lifetime and share of a mode that is scattered mostly that way can be far off.", "It would be 68% higher without four-phonon scattering, the same with one isotope of each element, and the same by relaxation times. The rise without four-phonon scattering is more than those collisions' share suggests, partly since it rests on modes with little other scattering, which are sampled coarsely. Tunnelling between modes gives 29% of it, or 0.36 W/(m K), which is left out of the shares of the heat above. Our own correction for the longest sound waves, which phono3py's mesh samples poorly, gives 8% of the conductivity. In grains of 100 nm, whose walls scatter every phonon, it is 1.11 W/(m K), or 91% as much. Of the heat in those grains, tunnelling aside, half is carried below 67 cm⁻¹ and nine tenths below 123, and the lowest three branches carry 76%. With the bulk crystal's tunnelling, the conductivity within such a grain is 1.30 W/(m K) along a, 1.30 along b and 0.71 along c. Tunnelling isn't calculated again for the mean values without four-phonon scattering, with one isotope of each element and in grains, but is held at 0.36 W/(m K).", "By the fitted force constants, the lowest optical mode at Γ is 103 cm⁻¹, moving the atoms mostly along c, with 100% of its kinetic energy on N (66% on N2 and 34% on N1); and the lowest mode of the waves that double the cell, at q = (1/2, 1/2, 0), is 75 cm⁻¹, moving the atoms mostly along c, with 74% of its kinetic energy on K and 26% on N (26% on N2).", "At 300 K its phonons are strongly damped. Heat then also shifts their frequencies, which is left out, and can change the value by a third or more. The widths and the four-phonon share may be too high, and the conductivity too low, since the crystal has stiff bonds, with phonons up to 2161 cm⁻¹, and where such bonds swing, as in a molecular ion, this method can overstate four-phonon scattering.", "A separate calculation of its harmonic spectrum, by frozen waves, found no imaginary mode at its own wavevectors."]}, "run_times": {"this_property": ["Drawing of randomly displaced supercells: 1 s on 4 vCPUs (AMD EPYC).", "r²SCAN single point, 92 runs: from 6 s (24 atoms, 2×2×2 k-mesh) to 22 s (40 atoms, 9 k-points) on 4 vCPUs (AMD EPYC), summing to 20 min.", "r²SCAN single point, 2 runs (40 atoms, 12 k-points): 10 to 14 s each on 16 vCPUs (AMD EPYC).", "r²SCAN DFPT permittivity and Born charges with their ground state (8 atoms, 4×4×4 k-mesh, further k-points of its own for the field's response): 7 s on 4 vCPUs (Intel Xeon 6975P-C).", "phono3py and FourPhonon, phonon Boltzmann transport with three-phonon scattering and randomly sampled four-phonon processes, after a fit of force constants to given forces (8 atoms, 1,458 three-phonon q-points): 3.5 min on 16 vCPUs (Intel Xeon).", "Together these used 2.4 vCPU-hours."]}}